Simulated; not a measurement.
{"formula": "RbClO2", "space_group": "Cmcm", "property": "spin–orbit splittings at the band edges", "method": {"name": "r²SCAN with spin–orbit coupling", "program": "dft", "known_error": "In our tests on 11 semiconductors with no atom heavier than tellurium, r²SCAN's split-off energies were typically 5% under the measured ones (in Carrier and Wei, arXiv:cond-mat/0403409), while its gaps are usually too narrow, and its spin splittings have had only one test against measurement (Sakano et al., arXiv:1205.3005)."}, "notes": ["The bands, and so the gap, were made self-consistent with spin–orbit coupling, with no atom moved.", "The crystal has an inversion, which with time reversal keeps every level twofold, so no band's spins are split.", "Coordinates of k are in the reciprocal axes of the conventional cell.", "The remaining notes are on the crystal's structure and ground state.", "The gap in r²SCAN is typically 20 to 30% too narrow, by our tests."], "structure": {"cell": {"a": 6.351, "b": 6.46, "c": 7.811}, "sites": [["Rb", "4a", 0, 0, 0], ["Cl", "4c", 0, 0.4664, 0.25], ["O", "8g", 0.2011, 0.3242, 0.25]], "relaxed_in": "r²SCAN", "starting_structure": "a calculated one from the Materials Project"}, "values": {"r²SCAN_gap_without_the_coupling_eV": 2.87, "r²SCAN_gap_with_the_coupling_eV": 2.87, "valence_top_at": "Γ", "conduction_bottom_at": "zone-boundary point k = (0, 1, 0)", "valence_spin_splitting_meV": 0, "valence_spin_splitting_coefficient_α_eV_Å": 0, "conduction_spin_splitting_meV": 0, "conduction_spin_splitting_coefficient_α_eV_Å": 0}, "ground_state": {"method": "r²SCAN", "program": "dft", "energy_above_hull_meV_per_atom": 357, "magnetic_order": "none"}, "notes_on_the_results": {"notes": ["Without the coupling, neither edge is a threefold level that lies clear of the other bands, so no split-off energy is given."]}, "run_times": {"this_property": ["r²SCAN+SOC single point with band energies (8 atoms, 75 k-points, with a search for the band edges over many further k-points): 6 s on 16 vCPUs (AMD EPYC)."]}}